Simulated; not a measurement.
{"formula": "PbYCuS3", "space_group": "Pnma", "property": "relaxed structure and formation energy", "method": {"name": "r²SCAN", "program": "dft", "known_error": "On compounds other than oxides and halides in our tests, it missed measured formation enthalpies by 0.06 eV per atom and volumes by 1.6% on average. Its competing phases and elements may have used any of our builds. Put on one zero, their energies agreed within 0.13 meV per atom in nine of ten, but about one magnetic run in fifty ended in another state."}, "notes": ["The values with spin–orbit coupling rest on a further run, with no atom moved. All the others leave it out. In our tests on four compounds of Pb, formation energies lay 0.12 eV per atom below measured enthalpies on average without the coupling, and 0.03 below with it.", "The hull is built from a list of measured and predicted phases of these elements, in the same method. Most of those were relaxed by a learned potential and then loosely by DFT, which in a few left the potential's cell as it was.", "In our tests the cohesive energies of 22 transition metals missed by 0.4 eV per atom on average, and a compound carries its elements' errors in proportion.", "Without spin–orbit coupling, which lowers free atoms of Tl, Pb, Bi and Po, the cohesive energy is too high.", "A label such as S1 counts that element's sites, in the structure's order.", "r²SCAN puts Cu's and Ag's filled d levels too high, so such a compound's gap is typically 0.6 to 1.1 eV too narrow, and can close.", "With spin–orbit coupling a gap in r²SCAN is usually too narrow, so it needn't be nearer the real one than the gap without."], "values": {"formation_energy_eV_per_atom": -1.307, "energy_above_hull_meV_per_atom": 0, "cohesive_energy_eV_per_atom": 4.59, "band_gap_eV": 1.89, "gap_is_direct": true, "least_direct_gap_eV": 1.89, "density_g_per_cm3": 5.79, "volume_Å3_per_atom": 21.78, "magnetic_order": "none", "formation_energy_with_spin_orbit_eV_per_atom": -1.262, "band_gap_with_spin_orbit_eV": 1.46, "least_direct_gap_with_spin_orbit_eV": 1.65, "dimensions_of_bonding": 3, "is_polar": false, "nearest_neighbours_Å": {"Cu–S": 2.3, "Y–S": 2.71, "Pb–S": 3.03}, "neighbours": {"Pb": "7 S at 3.03 to 3.13 Å", "Y": "6 S at 2.71 to 2.77 Å and 4 Cu (2 at 3.22 and 2 at 3.29 Å) [YS₆ octahedron, angles 88 to 94°]", "Cu": "4 S (1 at 2.30, 1 at 2.33 and 2 at 2.38 Å) and 4 Y (2 at 3.22 and 2 at 3.29 Å) [CuS₄ tetrahedron]", "S1": "1 Cu at 2.30 Å, 2 Y at 2.71 Å and 2 Pb at 3.08 Å", "S2": "2 Cu at 2.38 Å (111° apart), 2 Y at 2.75 and 2.76 Å and 2 Pb at 3.03 Å", "S3": "1 Cu at 2.33 Å, 2 Y at 2.77 Å and 3 Pb (2 at 3.06 and 1 at 3.13 Å)"}, "shortest_distances_of_other_pairs_Å": {"Pb–Cu": 3.48, "Pb–Pb": 3.92, "Y–Y": 3.92, "Cu–Cu": 3.92}, "lowest_mixture_of_other_formulas": [{"formula": "YCuS2", "space_group": "Pnma", "share_of_atoms": 0.667, "formation_energy_eV_per_atom": -1.603, "structure_is_from": "the Materials Project"}, {"formula": "PbS", "space_group": "Fm-3m", "share_of_atoms": 0.333, "formation_energy_eV_per_atom": -0.666, "structure_is_from": "the Materials Project"}], "energy_above_that_mixture_meV_per_atom": -17}, "measured": ["Measured on CuYPbS3 (orthorhombic): density 5.818 g/cm³ (calculated from X-ray cell).", "Measured on CuYPbS3 (orthorhombic): density 5.818 g/cm³ (calculated from lattice parameters, X-ray diffraction)."], "structure": {"cell": {"a": 10.284, "b": 3.919, "c": 12.97}, "sites": [["Pb", "4c", 0.2187, 0.25, -0.0005], ["Y", "4c", 0.4801, 0.25, 0.2399], ["Cu", "4c", 0.2672, 0.25, 0.7213], ["S", "4c", 0.0947, 0.25, 0.6082], ["S", "4c", 0.2347, 0.25, 0.3256], ["S", "4c", 0.4532, 0.25, 0.6189]], "relaxed_in": "r²SCAN", "before_relaxation": {"source": "a calculated one from the Materials Project", "space_group": "Pnma", "cell": {"a": 10.28, "b": 3.926, "c": 13.033}, "sites": [["Pb", "4c", 0.2448, 0.25, 0.0021], ["Y", "4c", 0.4937, 0.25, 0.2497], ["Cu", "4c", 0.2563, 0.25, 0.7173], ["S", "4c", 0.0745, 0.25, 0.6118], ["S", "4c", 0.2438, 0.25, 0.3247], ["S", "4c", 0.4387, 0.25, 0.6119]]}}, "notes_on_the_results": {"notes": ["DFT reaches this structure both by itself and after a learned potential has taken the relaxation's first steps. No distortion of lower symmetry was looked for, except any that an order of spins or orbitals brings, so the crystal may be unstable against one.", "Through its 7 S, Pb shares faces with 2 Pb, edges with 2 Pb, 4 Y and 3 Cu, and corners with 6 Y and 3 Cu. Through its 6 S, Y shares edges with 4 Pb, 2 Y and 4 Cu, and corners with 6 Pb and 2 Y (Y–S–Y 138°). Through its 4 S, Cu shares edges with 3 Pb and 4 Y, and corners with 3 Pb and 2 Cu (Cu–S–Cu 111°).", "The formation energy is relative to fcc Pb, hcp Y (ferromagnetic in r²SCAN, unlike the real metal; the moments lower that metal by about 40 meV per Y atom), fcc Cu and orthorhombic S₈.", "Another structure of this formula, one from the Materials Project in space group Cmcm, lies 2 meV per atom above the crystal, which counts as a tie, and has nearly the same volume.", "The relaxed crystal is itself among the listed phases, one from the Materials Project, and the Materials Project or the COD lists a sample in its space group.", "No moments survive from a start with parallel spins.", "The band gap is direct, at Γ."]}, "run_times": {"relaxation_and_ground_state": ["r²SCAN single point, 3 runs (24 atoms): from 19 s (12 k-points) to 44 s (20 k-points, spin-polarised) on 4 vCPUs (AMD EPYC), summing to 1.8 min.", "r²SCAN relaxation, 2 runs (24 atoms): 16 s (20 k-points, 7 steps) and 18 s (84 k-points, 2 steps) on 16 vCPUs (AMD EPYC).", "r²SCAN relaxation, 2 runs (24 atoms, 12 k-points): 36 s (4 steps) and 49 s (6 steps) on 4 vCPUs (AMD EPYC).", "r²SCAN single point with band energies, 2 runs (24 atoms, 20 k-points): 10 s (bands at 16 k-points) and 18 s (bands at 42 k-points) on 16 vCPUs (AMD EPYC).", "r²SCAN single point with band energies, 2 runs (24 atoms, 20 k-points): 20 s (bands at 5 k-points) and 27 s (bands at 7 k-points) on 4 vCPUs (AMD EPYC).", "r²SCAN+SOC single point with band energies, 2 runs (24 atoms, 12 k-points): 32 s (bands at 12 k-points) and 67 s (with a search for the band edges over many further k-points) on 16 vCPUs (AMD EPYC).", "Together these used 59 vCPU-minutes."]}}